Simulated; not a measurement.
{"title": "The resistivity that dilute Cd adds to Al", "method": "Plane-wave PAW DFT in our DFT code, at 570 eV with a Fermi–Dirac smearing of 0.1 eV. In a small cell of 64 sites, r²SCAN relaxed each defect from one or more shaken starts with no symmetry, and the lowest end was searched for lower electronic and magnetic states in each functional but LAK, which is run without spin, and only where r²SCAN finds no moment. A moment that gains under 0.01 eV is dropped. That form, and up to two within 0.2 eV of it, were then relaxed with their symmetry held in a large cell of 216 sites at the crystal's own lattice, which chose between them. The resistivity is that of a lone defect in the infinite metal, to all orders in the large cell's self-consistent potential (on 4×4×4 k-points), and is averaged over its equivalent sites and orientations. One at.% is one defect for each 100 of the crystal's atoms. PBEsol, RPBE and LAK take the same structure, scaled to their own volume of the crystal. It's the cold, dilute limit, with no phonons, clusters or Kondo effect, and with no spin–orbit coupling unless that is named.", "our tests": "In our r²SCAN tests on about ten symmetric defects in six good metals, a denser mesh or a smearing of 0.04 eV changed the resistivity by at most 2%, and a cell of half the size by at most 4% (or 5% for one very weak scatterer). On 28 impurities' places, about twice as many fresh starts of the same kinds found nothing lower by more than about 0.01 eV, but other kinds of start often did. The functionals' spread is no bound on the error. Where H, B, C, N, O, F, P, S, Cl or Ar stands for a host atom, it was also searched from farther off that site. That found a lower form or pair at about one site in five, as their records say. Other guests had that search only in a few roomy hosts. About 600 of the searched sites also had a wider search in VASP, which led to a still lower form or pair at about 4% of them, so some of the rest probably have one too.", "lab check": "This method passed its lab check on elemental metals. The main method differed from the measured residual resistivities of 67 solutes and vacancies, in 12 elemental metals, by 30% on average, where our limit for passing is 35%. The 6 vacancies were off by a factor of 1.6 on average (5 too high), and the 12 solutes in cobalt by a factor of 1.6 on average (11 too low). The worst was a magnetic solute, too low by a factor of 4.9 in r²SCAN, but within a quarter in three other functionals. The main method differed from 6 less certain values, among them Ru's only two, by a factor of 2.3 on average. We found no measurement for Rh, Ir or a compound.", "host": {"formula": "Al", "structure": "fcc", "space group": "Fm-3m (225)", "a, b and c in r²SCAN, Å": [3.995, 3.995, 3.995]}, "defects": [{"defect": "Cd on the Al site", "the added resistivity in the dilute limit, in µΩ·cm per at.%, as a mean over directions": {"r²SCAN": 0.638, "PBEsol": 0.545, "RPBE": 0.511, "LAK": 0.608}, "the methods' range, as % of their mean": 22, "that resistivity from the small cell, in r²SCAN": {"relaxed": 0.621, "with the host's atoms left on their sites": 0.471}, "the relaxed defect, in r²SCAN": {"nearest atoms' distances from it, Å (and those of their sites in the perfect crystal)": ["12 Al at 2.88 (2.83)"], "largest move of a host atom, Å": 0.06, "swelling of the crystal at a fixed number of sites, Å³, from the stress": 7.4}, "search": {"starts": 1}}], "series": ["The resistivity of Cd in place of an atom in conductors for wiring", "The resistivity of foreign atoms on the Al site of Al"], "structures, in r²SCAN": {"crystal": {"primitive vectors, Å": [[0.0, 1.9977, 1.9977], [1.9977, 0.0, 1.9977], [1.9977, 1.9977, 0.0]], "atoms, Å": ["Al 0 0 0"], "supercell, in primitive vectors": [[6, 0, 0], [0, 6, 0], [0, 0, 6]]}, "Cd on the Al site": {"place in the crystal, Å": [0.0, 0.0, 0.0], "nearest atoms, from there": ["Cd 0 0 0", "Al 2.037 2.037 0", "Al -2.037 -2.037 0", "Al 2.037 0 2.037", "Al 0 -2.037 2.037", "Al -2.037 0 -2.037", "Al 0 2.037 -2.037", "Al 0 2.037 2.037", "Al -2.037 0 2.037", "Al -2.037 2.037 0", "Al 0 -2.037 -2.037", "Al 2.037 0 -2.037", "Al 2.037 -2.037 0", "Al 0 0 4", "Al 0 4 0", "Al -4 0 0", "Al 4 0 0", "Al 0 -4 0", "Al 0 0 -4"]}}, "run_times": ["r²SCAN relaxation of the perfect crystal in our DFT code (1 atoms): 3 s on 8 vCPUs (AMD EPYC).", "r²SCAN relaxations from several starts, without symmetry, in our DFT code (64 atoms): 74 s on 16 vCPUs (AMD EPYC).", "r²SCAN search for lower electronic states in our DFT code (64 atoms): 36 s on 16 vCPUs (AMD EPYC).", "PBEsol stresses of the perfect crystal, for its volume, in our DFT code (1 atoms): 5 s on 8 vCPUs (AMD EPYC).", "PBEsol search for lower electronic states in our DFT code (64 atoms): 32 s on 16 vCPUs (AMD EPYC).", "RPBE stresses of the perfect crystal, for its volume, in our DFT code (1 atoms): 6 s on 8 vCPUs (AMD EPYC).", "RPBE search for lower electronic states in our DFT code (64 atoms): 31 s on 16 vCPUs (AMD EPYC).", "r²SCAN relaxation in our DFT code (216 atoms): 30 s on 16 vCPUs (AMD EPYC).", "r²SCAN residual resistivity in our DFT code, 3 runs (64 to 216 atoms): 25 to 147 s each on 16 vCPUs (AMD EPYC).", "PBEsol residual resistivity in our DFT code (216 atoms): 159 s on 16 vCPUs (AMD EPYC).", "RPBE residual resistivity in our DFT code (216 atoms): 129 s on 16 vCPUs (AMD EPYC).", "LAK stresses of the perfect crystal, for its volume, in our DFT code (1 atoms): 6 s on 8 vCPUs (AMD EPYC).", "LAK residual resistivity in our DFT code (216 atoms): 215 s on 16 vCPUs (AMD EPYC).", "r²SCAN single point on the perfect supercell in our DFT code, 2 runs (64 to 216 atoms): 6 to 13 s each on 16 vCPUs (AMD EPYC).", "PBEsol single point on the perfect supercell in our DFT code (216 atoms): 13 s on 16 vCPUs (AMD EPYC).", "RPBE single point on the perfect supercell in our DFT code (216 atoms): 14 s on 16 vCPUs (AMD EPYC).", "r²SCAN stresses of the perfect crystal, for its volume, in our DFT code (1 atoms): 4 s on 8 vCPUs (AMD EPYC)."]}